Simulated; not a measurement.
{"formula": "YSiF7", "space_group": "P2_1/c", "property": "band gap under pressure", "method": {"name": "r²SCAN, from cells of slightly less and more volume with the shape and atoms relaxed, at 0 K", "program": "dft", "known_error": "In our tests of r²SCAN on nine mostly stiff crystals without moments, the gap's dE/d ln V was on average 1.0 eV from the measured one and its dE/dP 7 meV per GPa, though a soft crystal's error per GPa can be many times that."}, "notes": ["The remaining notes are on the crystal's structure and ground state.", "The gap of a halide in r²SCAN is typically 25 to 35% too narrow, by our tests."], "structure": {"cell": {"a": 8.498, "b": 5.166, "c": 11.353, "beta": 118.56}, "sites": [["Y", "4e", 0.1901, 0.2384, 0.2622], ["Si", "4e", 0.2772, 0.7417, 0.0427], ["F", "4e", 0.0371, 0.622, 0.7207], ["F", "4e", 0.0516, 0.7357, 0.9549], ["F", "4e", 0.266, 0.5542, 0.1619], ["F", "4e", 0.2721, 0.0083, 0.1268], ["F", "4e", 0.2862, 0.0305, 0.4622], ["F", "4e", 0.2919, 0.5715, 0.4265], ["F", "4e", 0.4973, 0.2345, 0.3662]], "relaxed_in": "r²SCAN", "starting_structure": "a guess, made by putting other elements into another crystal's structure, and relaxing or resizing it with learned potentials"}, "values": {"gap_slope_with_pressure_meV_per_GPa": 40.4, "gap_slope_with_log_volume_eV": -2.79, "least_direct_gap_slope_with_log_volume_eV": -3.07, "hydrostatic_bulk_modulus_GPa": 69.1}, "ground_state": {"method": "r²SCAN", "program": "dft", "energy_above_hull_meV_per_atom": 0, "band_gap_eV": 8.65, "magnetic_order": "none"}, "notes_on_the_results": {"notes": ["With 2% less and more volume (steps of 0.02 in ln V), and the shape and atoms relaxed, the pressure changes by +1.44 and −1.33 GPa, which is a bulk modulus of 69.1 GPa. Each 1% of volume changes a by 0.19%, b by 0.58% and c by 0.16%, and the angles too.", "The r²SCAN gap changes by +52 meV when squeezed and by −60 meV when stretched, so dE/d ln V is −2.79 eV and dE/dP is 40.4 meV per GPa.", "The least direct gap changes by +59 meV when squeezed and by −63 meV when stretched, so its dE/d ln V is −3.07 eV and its dE/dP is 44.4 meV per GPa.", "The remaining notes are on the crystal's structure and ground state.", "An estimate puts this formula's other structure higher. It rests on a stored DFT result in the DFT code's r²SCAN+rVV10, shifted by a fit to the scale of the DFT code's r²SCAN. Only the shift depends on a structure that a learned potential relaxed."]}, "run_times": {"this_property": ["r²SCAN relaxation in a fixed cell, 7 runs (36 atoms, 96 k-points): from 34 s (1 step) to 82 s (5 steps) on 16 vCPUs (Intel Xeon), summing to 7.2 min.", "r²SCAN single point with band energies, 3 runs (36 atoms, 24 k-points): from 29 s (bands at 55 k-points) to 33 s (bands at 54 k-points) on 16 vCPUs (Intel Xeon), summing to 92 s.", "Together these used 2.3 vCPU-hours."]}}